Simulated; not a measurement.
{"formula": "CdCoIO6", "space_group": "P312", "property": "Bader charges", "method": {"name": "r²SCAN, with Bader's analysis of the density", "program": "our DFT code", "known_error": "In our tests on over 100 crystals, our DFT code's and VASP's mean charges of an element differed by 0.01 e in the median, and by about 0.3 e at most, in perchlorates, where our DFT code's match a calculation with all the electrons."}, "notes": ["A Bader charge is not an oxidation state: in a salt it's usually smaller, and in an alloy it also counts how the atoms share the space.", "Our own script averages the atoms' charges, and gives any maximum of the density on a bond between two like atoms of a non-metal or metalloid to those atoms.", "The values leave out spin–orbit coupling.", "The remaining notes are on the crystal's structure and ground state.", "The gap of an oxide of Zn, Cd, In or tetravalent Sn in r²SCAN is often half the real one."], "structure": {"cell": {"a": 4.984, "c": 4.888}, "sites": [["Cd", "1a", 0, 0, 0], ["Co", "1d", "1/3", "2/3", 0.5], ["I", "1f", "2/3", "1/3", 0.5], ["O", "6l", 0.3687, -0.0001, 0.7143]], "relaxed_in": "r²SCAN", "starting_structure": "a calculated one from the Alexandria database"}, "values": {"mean_charges_e": {"Cd": 1.47, "Co": 1.52, "I": 3.55, "O": -1.09}, "mean_basin_volumes_Å3": {"Cd": 14.3, "Co": 7.1, "I": 8.7, "O": 12.5}}, "ground_state": {"method": "r²SCAN", "program": "our DFT code", "energy_above_hull_meV_per_atom": 0, "magnetic_order": "none"}, "run_times": {"this_property": ["Our DFT code, r²SCAN single point with Bader charges (9 atoms, 8×8×8 k-mesh): 22 s on 4 vCPUs (Intel Xeon)."]}}